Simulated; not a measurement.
{"formula": "KNpH2Br8", "space_group": "P-1", "property": "electric field gradients and quadrupole couplings", "method": {"name": "r²SCAN+rVV10", "program": "dft", "known_error": "In our tests on 74 crystals, none a known magnet or with a U, 83 quadrupole couplings lay typically 10% from the measured ones, but small ones can be far off, and in four salts with nearly degenerate d orbitals Fe's Mössbauer splittings were mostly 1.6 to 3 times too large."}, "notes": ["The gradients are for atoms at rest. Vzz is the tensor's principal value of largest size. A coupling is the size of eQVzz/h, for the isotope's tabulated quadrupole moment Q (Stone, IAEA, INDC(NDS)-0833, 2021). A site's number counts its element's sites in the structure's order.", "Spin–orbit coupling is left out, which can move the gradients at and beside Np. In our tests it moved some heavy elements' by next to nothing, and Bi's in Bi₂Se₃ by over half.", "Our tests had no ²H.", "The remaining notes are on the crystal's structure and ground state.", "A partly filled 5f shell has several states in r²SCAN, and a calculation can end in one that is up to 0.1 eV per atom above the lowest, with another gap and another ranking of the magnetic orders.", "The ground state's moments on neptunium are the spins alone, without the orbital moments that spin–orbit coupling brings. The real moments on neptunium, and their order, may be quite different, or they may vanish.", "r²SCAN puts the filled 5f levels of neptunium too high and the empty ones too low, so the real gap may be much wider than r²SCAN's, as it was by 1.5 to 2 eV in our tests of three dioxides.", "With spin–orbit coupling a gap in r²SCAN+rVV10 is usually too narrow, so it needn't be nearer the real one than the gap without.", "r²SCAN+rVV10 can choose the wrong magnetic order, or give one to a crystal that really has none."], "caution": "The crystal's structure or ground state is in some doubt; see the notes after the results.", "values": {"sites": {"K": {"Vzz_1e21_V_per_m2": -1.15, "asymmetry": 0.56, "isotope": "39K", "quadrupole_coupling_size_MHz": 1.68, "highest_NQR_line_MHz": 0.883}, "Np": {"Vzz_1e21_V_per_m2": null}, "H": {"Vzz_1e21_V_per_m2": 1.66, "asymmetry": 0.01, "isotope": "2H", "quadrupole_coupling_size_MHz": 0.114, "highest_NQR_line_MHz": 0.086}, "Br1": {"Vzz_1e21_V_per_m2": 13.5, "asymmetry": 0.37, "Vzz_axis": "towards a neighbouring Np", "isotope": "79Br", "quadrupole_coupling_size_MHz": 101, "highest_NQR_line_MHz": 51.7}, "Br2": {"Vzz_1e21_V_per_m2": 13.7, "asymmetry": 0.29, "Vzz_axis": "towards a neighbouring Np", "isotope": "79Br", "quadrupole_coupling_size_MHz": 103, "highest_NQR_line_MHz": 52.0}, "Br3": {"Vzz_1e21_V_per_m2": 13.4, "asymmetry": 0.55, "isotope": "79Br", "quadrupole_coupling_size_MHz": 100, "highest_NQR_line_MHz": 52.5}, "Br4": {"Vzz_1e21_V_per_m2": 60.6, "asymmetry": 0.11, "Vzz_axis": "towards a neighbouring H", "isotope": "79Br", "quadrupole_coupling_size_MHz": 453, "highest_NQR_line_MHz": 227}}}, "structure": {"cell": {"a": 6.666, "b": 7.026, "c": 9.163, "alpha": 113.66, "beta": 94.06, "gamma": 102.55}, "sites": [["K", "1a", 0, 0, 0], ["Np", "1b", 0, 0, 0.5], ["H", "2i", 0.4594, 0.536, 0.8018], ["Br", "2i", 0.0624, 0.7158, 0.2166], ["Br", "2i", 0.1442, 0.787, 0.651], ["Br", "2i", 0.3849, 0.2535, 0.5463], ["Br", "2i", 0.5077, 0.7322, 0.9509]], "relaxed_in": "r²SCAN+rVV10", "starting_structure": "a calculated one from the Alexandria database"}, "ground_state": {"method": "r²SCAN+rVV10", "program": "dft", "energy_above_hull_meV_per_atom": 41, "magnetic_order": "ferrimagnetic"}, "notes_on_the_results": {"notes": ["In 10²¹ V/m², Vzz comes out as +9.92 (asymmetry 0.54) at Np. That isn't given as a value, since the f shell may be partly filled, and this calculation can't be relied on for which of its orbitals are filled.", "By Löwdin's projections, Br1's p orbital along the axis of Vzz holds 1.65 electrons, and the two across it 1.82 each on average; Br2's p orbital along the axis of Vzz holds 1.64 electrons, and the two across it 1.81 each on average; Br4's p orbital along the axis of Vzz holds 1.34 electrons, and the two across it 1.97 each on average. These counts move charge from anions to cations, so they compare only between sites with like neighbours, and to about 0.03 electron. In our tests such counts followed large changes of a gradient, but not always those of about 10%.", "The gradients are those of the magnetic state, whose order, uneven filling of the orbitals or slight distortion can give a site a gradient or an asymmetry that the structure's symmetry forbids. Where it makes a site's atoms differ, the largest is given. Vzz runs from +5.21 to +9.92 at Np. An NQR line leaves out the hyperfine field of that order, which would split it.", "The remaining notes are on the crystal's structure and ground state.", "Its opposed Np moments are equal, as in an antiferromagnet, and it counts as ferrimagnetic only because the cell that was calculated lacks the symmetry that relates their sites in the structure that is given.", "In its magnetic order, a distortion shifts atoms by up to 0.02 Å, which is averaged out in the structure that is given."]}, "run_times": {"this_property": ["r²SCAN+rVV10 single point with electric field gradients (24 atoms, 60 k-points, spin-polarised): 3.9 min on 16 vCPUs (Intel Xeon).", "r²SCAN+rVV10 single point (24 atoms, 60 k-points, spin-polarised): 4.5 min on 16 vCPUs (Intel Xeon).", "Together these used 2.3 vCPU-hours."]}}